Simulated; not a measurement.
{"formula": "BiCrO4", "space_group": "P2_1/c", "property": "refractive index and optical absorption", "method": {"name": "r²SCAN+U+rVV10 by independent particles, moved to HSE06's gap, without excitons, local fields, phonons or spin–orbit coupling", "program": "dft", "known_error": "We have no test on magnets, and in our tests on 54 other crystals with direct gaps over 1.2 eV, it missed the refractive index measured below the gap by 3% on average."}, "notes": ["The onsets share the error of HSE06's gap. In our tests on 44 magnetic insulators of 3d metals, HSE06 missed the measured gap, mostly an edge of absorption, by 0.7 eV on average, and was usually too wide.", "Coordinates of k are in the reciprocal axes of the conventional cell.", "The remaining notes are on the crystal's structure and ground state.", "r²SCAN+U+rVV10 can choose the wrong magnetic order, or give one to a crystal that really has none."], "caution": "Some of these results are doubtful; see the notes after them.", "structure": {"cell": {"a": 6.866, "b": 7.192, "c": 8.223, "beta": 127.21}, "sites": [["Bi", "4e", 0.2268, 0.152, 0.4314], ["Cr", "4e", 0.3065, 0.6645, 0.6048], ["O", "4e", 0.134, 0.648, 0.0187], ["O", "4e", 0.1931, 0.0132, 0.9436], ["O", "4e", 0.3701, 0.6068, 0.8398], ["O", "4e", 0.3854, 0.213, 0.7738]], "relaxed_in": "r²SCAN+U+rVV10 (U = 1 eV on Cr)", "starting_structure": "a calculated one from the Alexandria database"}, "values": {"refractive_index_at_long_wavelengths": 2.38, "electronic_permittivity": 5.65, "refractive_index_at_589_nm": 2.63, "refractive_index_at_589_nm_by_polarisation": {"at 21° from c": 2.47, "at 58° from a": 2.63, "along b": 2.78}, "birefringence_at_long_wavelengths": 0.215, "birefringence_at_589_nm": 0.314, "abbe_number": null, "onset_of_direct_absorption_at_1_per_μm_eV": 2.22, "onset_above_band_gap_eV": 0.11, "onset_of_direct_absorption_at_10_per_μm_eV": 2.6, "direct_absorption_at_589_nm_per_μm": 0.18, "efficiency_of_an_ideal_solar_cell_0.5_μm_thick_by_direct_absorption_percent": 17.9}, "ground_state": {"method": "r²SCAN+U+rVV10", "program": "dft", "energy_above_hull_meV_per_atom": 59, "magnetic_order": "ferromagnetic"}, "notes_on_the_results": {"notes": ["Every transition is moved up by 1.35 eV, which makes the least direct gap 2.10 eV, as in HSE06. That is also its band gap.", "The transition across r²SCAN+U+rVV10's least direct gap, at a point near k = (0, 0.21, 0), is weak: its Kane energy 2|p|²/m is 0.02 eV, as a mean over polarisations. The first transition at that point whose mean Kane energy is 1 eV or more lies 2.72 eV higher.", "Some polarisation reaches 1 per μm at 2.12 eV, and at 2.28 eV all of them do, a spread of 0.16 eV. The first polarisation lies perpendicular to the bc plane and the last nearly perpendicular to the ab plane, 50° apart.", "Up to 9 eV, the mean ε₂, smoothed by 0.1 eV, has peaks of 1.9 at 2.7 eV and 8.2 at 8.0 eV.", "Light of 589 nm lies above the direct gap, so the index there is the real part of a complex one, which we haven't tested and which can change fast with the wavelength. The mean index rises by 0.0928 from 656 to 486 nm, for an Abbe number of 17.6, which doesn't count, since the crystal absorbs at or near those wavelengths.", "Sunlight (AM1.5G) offers 12.4 mA/cm² above the band gap of 2.10 eV, of which a film 500 nm thick on a mirror, with no reflection at its front, absorbs 10.8. With only the radiative loss of a perfect absorber with that gap, a film's efficiency would be 17.9%. That is as uncertain as the absorption near the edge.", "The shift exceeds the gap that it corrects, so the strength of the absorption near the edge is uncertain. Where that absorption is strong, the index is uncertain too, even at long wavelengths. In a magnet one shift for all transitions is crude, and those within an ion's own shell, which colour many such crystals, are missing. Local fields would lower the index and the absorption most for light polarised perpendicular to its layers. In our tests on four layered semiconductors, that index less the one within the layers was 0.2 to 0.6 too high, so a large birefringence may be half the real one, and a small one many times too small or of the wrong sign. If p, d or f levels of Bi form a band edge, spin–orbit coupling mixes them, which can brighten a weak or forbidden transition, though not one that parity forbids, and can shrink the spread between polarisations.", "The remaining notes are on the crystal's structure and ground state.", "Another structure of this formula, one built by analogy with a form of BiVO₄, in space group I4_1/a, lies 8 meV per atom below the crystal.", "In our tests on oxides of tetravalent or pentavalent Cr, so narrow a gap in r²SCAN with a U was typically a quarter of HSE06's. So it may be several times too narrow, though the only one that we could set against measurement was too wide."]}, "run_times": {"this_property": ["HSE06 single point with band energies (24 atoms, 3×3×3 k-mesh, bands at 10 k-points, spin-polarised): 64 s on 16 vCPUs (Intel Xeon).", "r²SCAN+U+rVV10 single point with independent-particle optics (24 atoms, 128 k-points, 64-point k-mesh for the optics, 199 bands, k·p interpolation between the k-points, spin-polarised): 42 s on 16 vCPUs (AMD EPYC).", "r²SCAN+U+rVV10 single point with independent-particle optics (24 atoms, 128 k-points, 1 k-point for the optics, 51 empty bands, spin-polarised): 2.1 min on 16 vCPUs (Intel Xeon).", "Together these used 63 vCPU-minutes."]}}